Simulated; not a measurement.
{"material": "amorphous Ti₆₅Ga₁₃La₁₂Hf₁₀ oxide", "nominal_atomic_percent": {"Ga": 4.52, "Hf": 3.48, "La": 4.17, "O": 65.22, "Ti": 22.61}, "how_its_cells_were_made": "The learned potential PET-MAD-S 1.6 cooled 6 melts of about 102 atoms (starting temperature 3000 to 3400 K) at 66 to 74 K/ps, with its pressure corrected to DFT's, to 45% of their starting temperature, and then to 300 K in a few ps. VASP, in r²SCAN+rVV10 without spin, then relaxed each glass's atoms and volume at 0 K. Springs kept the hot anions from pairing. So fast a quench leaves more disorder than a real glass has, and the composition may really crystallise or unmix.", "cell": "Number 3 of 6. One cell's values scatter about the glass's.", "atoms_in_the_cell": {"Ga": 4, "Hf": 4, "La": 4, "O": 66, "Ti": 23}, "structure": {"method": "A learned potential's quench, last relaxed in r²SCAN+rVV10 by our DFT code.", "cubic_cell_side_angstrom": 10.653, "positions_angstrom": {"Ga": [[0.07, 6.83, 5.58], [6.83, 9.86, 7.04], [1.38, 4.74, 7.44], [10.08, 3.75, 5.05]], "Hf": [[3.83, 9.63, 8.52], [4.48, 6.0, 8.88], [1.15, 9.37, 0.39], [2.04, 4.5, 3.12]], "La": [[1.12, 0.98, 3.29], [9.4, 6.74, 2.23], [7.64, 2.96, 7.76], [5.19, 10.16, 2.95]], "O": [[7.25, 8.03, 6.62], [1.14, 6.69, 4.12], [4.13, 0.1, 10.23], [3.1, 8.91, 4.12], [7.61, 3.67, 10.03], [0.47, 0.51, 8.46], [0.68, 9.08, 2.5], [5.84, 1.62, 8.64], [5.64, 8.39, 4.6], [7.28, 0.74, 2.21], [5.59, 5.51, 7.14], [9.65, 2.21, 9.32], [7.81, 4.93, 6.19], [5.15, 1.06, 4.56], [7.67, 10.14, 5.29], [1.32, 2.96, 7.72], [3.16, 5.11, 7.53], [9.71, 9.14, 8.54], [7.14, 6.56, 3.71], [9.29, 7.6, 4.8], [9.53, 5.28, 0.45], [3.47, 0.93, 7.83], [0.7, 5.78, 8.79], [9.13, 4.8, 3.8], [1.95, 9.17, 9.16], [0.13, 5.08, 6.15], [6.12, 9.54, 8.84], [0.51, 7.74, 7.1], [4.99, 10.0, 6.58], [2.77, 4.35, 4.97], [8.85, 6.3, 8.27], [0.65, 3.25, 3.81], [6.19, 9.75, 0.75], [4.49, 7.85, 10.13], [3.46, 6.13, 2.78], [7.42, 2.81, 4.5], [5.32, 5.52, 0.6], [0.66, 3.67, 10.45], [6.48, 6.73, 9.07], [4.01, 6.67, 5.28], [5.12, 4.02, 9.23], [0.2, 7.51, 10.58], [7.06, 3.72, 2.03], [1.01, 5.74, 1.85], [5.27, 7.68, 2.11], [2.55, 9.46, 6.66], [10.63, 10.32, 5.88], [5.44, 4.84, 4.35], [4.55, 2.94, 6.58], [4.13, 7.74, 7.62], [5.22, 2.14, 0.66], [8.12, 8.97, 2.83], [9.48, 2.49, 1.63], [9.41, 1.12, 3.88], [2.69, 3.01, 1.99], [2.89, 2.6, 9.78], [2.63, 8.19, 1.27], [8.18, 0.51, 7.54], [9.45, 2.46, 6.22], [7.8, 0.52, 10.23], [1.5, 0.82, 0.33], [2.45, 1.24, 5.06], [3.22, 0.39, 2.15], [8.03, 8.15, 0.33], [9.85, 10.15, 0.37], [2.86, 5.79, 10.39]], "Ti": [[0.88, 9.62, 7.37], [1.07, 2.15, 9.26], [1.01, 5.51, 10.65], [4.19, 2.59, 8.42], [10.2, 7.32, 8.78], [3.2, 1.62, 0.83], [3.98, 1.16, 5.86], [9.38, 3.5, 0.17], [5.88, 0.7, 10.27], [8.06, 2.21, 2.83], [7.36, 4.63, 4.43], [4.02, 8.42, 5.85], [6.11, 3.88, 0.46], [2.01, 7.94, 3.08], [8.13, 9.89, 1.16], [5.21, 6.7, 3.72], [7.69, 8.36, 4.54], [3.97, 6.82, 1.07], [9.16, 0.68, 5.6], [6.35, 8.24, 10.17], [7.23, 6.4, 7.36], [9.32, 0.24, 9.16], [4.22, 4.76, 5.87]]}}, "density": {"method": "The volume that VASP's r²SCAN+rVV10 gave after the learned potential's quench.", "known_error": "It was 4% from the measured density (root mean square) in 45 oxide glasses and dense films.", "g_per_cm3": 5.09}, "thermal_conductivity": {"method": "Calculated by the harmonic theory of Allen and Feldman, in r²SCAN+rVV10 without spin, by our plane-wave PAW DFT code. That relaxed the cell's atoms again at its volume, to 0.003 eV/Å, and found its force constants by perturbation theory, at 500 eV and Γ. They were interpolated to 4×4×4 wavevectors, with the long-ranged forces of the Born charges. A mode's diffusivity sums its couplings to the others by the heat flux, and we gave that sum's delta function a Gaussian's standard deviation of 1.2 meV, which is four spacings of the lower half of the modes. The modes have Bose–Einstein statistics, and the structure is frozen at every temperature. Anharmonicity, the long free paths of sound waves, any electrons' heat and a film's interfaces are left out.", "known_error": "It usually reads low, and it failed its check on films. For about 55 bulk oxide glasses at room temperature, it gave a median 0.8 of the measured value, and 0.65 to 1.1 for eight in ten. About a quarter of those were measured as diffusivities, which we multiplied by our own heat capacities. For 19 oxide and nitride films the median was 0.8 too, but that range was 0.5 to 1.6, and it predicted the changes between one laboratory's films no better than assuming none. In–Zn and In–Ga–Zn oxides read 0.45 to 0.75, and no oxide of Hf or Zr could be checked. Other temperatures are nearly unchecked, and the cold values can be much lower still, as Si₃N₄'s was at 100 K.", "at_300_k_w_per_m_k": 0.974, "along_x_y_and_z_at_300_k_w_per_m_k": [0.929, 0.951, 1.04], "by_temperature_w_per_m_k": {"100 K": 0.446, "150 K": 0.646, "200 K": 0.793, "250 K": 0.898, "300 K": 0.974, "400 K": 1.07, "500 K": 1.12, "600 K": 1.15}}, "dielectric_response": {"method": "Perturbation theory in r²SCAN+rVV10 by our DFT code, on a shifted 2×2×2 mesh, with the ions' part from the harmonic modes at Γ. One soft mode can dominate that part in a cell.", "known_error": "These weren't themselves checked against measurements. In 356 oxide cells both constants were a median 2% above those of a method in VASP, whose static constant erred by about 25% against measured oxides. That one was 1.6 to 1.8 times too high for five of nine films with much La or Zr, and only 0.4 to 0.6 of the four highest measured constants, those of Nb₂O₅, SrTa₂O₆, LaLuO₃ and a bismuth borate.", "electronic_dielectric_constant": 4.99, "static_dielectric_constant": 28.8, "mean_born_charges_e": {"Ga": 3.38, "Hf": 5.38, "La": 4.47, "O": -2.58, "Ti": 5.09}}, "run_times": ["r²SCAN+rVV10 relaxation, perturbation theory with a field and Allen–Feldman sums in our DFT code (101 atoms): 680 s on 16 vCPUs (AMD EPYC)."]}